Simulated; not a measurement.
{"formula": "CuPd2S4", "space_group": "Cmmm", "property": "band gap", "method": {"name": "HSE06, without phonons or spin–orbit coupling", "program": "dft", "known_error": "In our tests HSE06 closed several narrow gaps, of up to 0.3 eV, and an optical one of 0.75 eV. A zero can also be false where the real crystal has a lower symmetry."}, "notes": ["The calculation keeps the crystal's symmetry, so it could miss a gap that needs orbitals or charges to order, or atoms to pair.", "The remaining notes are on the crystal's structure and ground state.", "r²SCAN puts Cu's and Ag's filled d levels too high, so such a compound's gap is typically 0.6 to 1.1 eV too narrow, and can close."], "structure": {"cell": {"a": 6.818, "b": 10.387, "c": 6.971}, "sites": [["Cu", "4i", 0, 0.3518, 0], ["Pd", "4f", 0.25, 0.25, 0.5], ["Pd", "4k", 0, 0, 0.2474], ["S", "4g", 0.2477, 0, 0], ["S", "4h", 0.24, 0, 0.5], ["S", "8n", 0, 0.2298, 0.2664]], "relaxed_in": "r²SCAN", "starting_structure": "a guess, made by putting other elements into another crystal's structure, and relaxing or resizing it with learned potentials"}, "values": {"band_gap_eV": 0.0}, "ground_state": {"method": "r²SCAN", "program": "dft", "energy_above_hull_meV_per_atom": 34, "band_gap_eV": 0.0, "magnetic_order": "none"}, "notes_on_the_results": {"notes": ["The bands touch, cross or nearly do, so any gap is under 0.05 eV.", "The band edges aren't followed once the gap has closed, so how far the bands overlap or have crossed is unknown."]}, "run_times": {"this_property": ["HSE06 single point with band energies (14 atoms, 64 k-points, bands at 8 k-points): 59 s on 16 vCPUs (Intel Xeon).", "HSE06 single point (14 atoms, 64 k-points): 39 s on 16 vCPUs (Intel Xeon).", "Together these used 26 vCPU-minutes."]}}